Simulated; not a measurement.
{"formula": "Bi2I4O13", "space_group": "P2_12_12_1", "property": "a calculation that gave no result", "of": "relaxed structure and ground state", "method": {"name": "SCAN", "program": "VASP 6.6.1", "in_general": "The crystal is relaxed with density functional theory in VASP, a plane-wave PAW code, using SCAN, a meta-GGA functional, with spin. DFT starts from a learned potential's guess (PET-MAD or PET-OMat) where that lies near the starting structure, and from the starting structure too where the guess goes far. A few collinear magnetic orders are tried wherever a moment survives, and the relaxation keeps the starting symmetry unless such an order lowers it. All this is at 0 K, for perfectly ordered crystals, without zero-point energy, spin–orbit coupling, a Hubbard U or long-range dispersion forces. VASP gives the energies, forces and stresses, and our own optimiser moves the atoms and the cell, with the stress corrected for the finite cutoff."}, "notes": ["Its times may leave out other runs that it had begun."], "structure": {"relaxed_in": null, "starting_structure": "a measured one from the Crystallography Open Database", "before_relaxation": {"space_group": "P2_12_12_1", "cell": {"a": 5.683, "b": 12.394, "c": 16.849}, "sites": [["Bi", "4a", 0.216, 0.1559, 0.175], ["Bi", "4a", 0.2277, 0.5123, 0.2027], ["I", "4a", 0.0604, 0.1405, 0.97], ["I", "4a", 0.1202, 0.547, 0.9276], ["I", "4a", 0.1887, 0.8279, 0.2353], ["I", "4a", 0.236, 0.8325, 0.9115], ["O", "4a", 0.0286, 0.0683, 0.3987], ["O", "4a", 0.0369, 0.5066, 0.5579], ["O", "4a", 0.0416, 0.632, 0.4238], ["O", "4a", 0.0634, 0.1642, 0.5576], ["O", "4a", 0.0818, 0.537, 0.8196], ["O", "4a", 0.0861, 0.9418, 0.5498], ["O", "4a", 0.0867, 0.3312, 0.2025], ["O", "4a", 0.0867, 0.8439, 0.8164], ["O", "4a", 0.0963, 0.2881, 0.3918], ["O", "4a", 0.0968, 0.9816, 0.2249], ["O", "4a", 0.1012, 0.1552, 0.8149], ["O", "4a", 0.1296, 0.6646, 0.2623], ["O", "4a", 0.1964, 0.7158, 0.5593]]}}, "notes_on_the_results": {"notes": ["It was stopped before it finished."]}, "run_times": {"this_calculation": ["The learned potential PET-MAD, first guess at the structure, which DFT may not use (76 atoms): 23 s on 4 vCPUs (AMD EPYC).", "VASP, SCAN single point (76 atoms, 6 k-points, spin-polarised, light settings): 32 min on 16 vCPUs (AMD EPYC).", "The learned potential PET-OMat, finite-difference Hessian to precondition DFT's relaxation (76 atoms): 50 s on 4 vCPUs (Intel Xeon).", "VASP, SCAN relaxation, unfinished (76 atoms, 6 k-points): 6.0 h on 16 vCPUs (AMD EPYC).", "Together these used 105 vCPU-hours."]}}